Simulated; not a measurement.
{"formula": "Ca2CuAu4Si3", "space_group": "P-4m2", "property": "Bader charges", "method": {"name": "r²SCAN, with Bader's analysis of the density", "program": "our DFT code", "known_error": "In our tests on over 100 crystals, our DFT code's and VASP's mean charges of an element differed by 0.01 e in the median, and by about 0.3 e at most, in perchlorates, where our DFT code's match a calculation with all the electrons."}, "notes": ["Sites are numbered by element in the order of the structure's list, and are given only where an element's atoms differ by 0.05 e or more.", "A Bader charge is not an oxidation state: in a salt it's usually smaller, and in an alloy it also counts how the atoms share the space.", "Our own script averages the atoms' charges, and gives any maximum of the density on a bond between two like atoms of a non-metal or metalloid to those atoms.", "Electrons between the atoms, as in an electride, count as an atom's unless the density has a maximum there.", "The values leave out spin–orbit coupling."], "values": {"mean_charges_e": {"Ca": 1.46, "Cu": 0.14, "Au": -1.13, "Si": 0.48}, "charges_of_unlike_sites_e": {"Au1": -0.91, "Au2": -0.91, "Au3": -1.34, "Si1": 0.39, "Si2": 0.53}, "mean_basin_volumes_Å3": {"Ca": 13.8, "Cu": 14.1, "Au": 25.0, "Si": 15.7}}, "structure": {"cell": {"a": 4.318, "c": 10.121}, "sites": [["Ca", "2g", 0, 0.5, 0.2472], ["Cu", "1a", 0, 0, 0], ["Au", "1c", 0.5, 0.5, 0.5], ["Au", "1d", 0, 0, 0.5], ["Au", "2g", 0, 0.5, 0.8713], ["Si", "1b", 0.5, 0.5, 0], ["Si", "2g", 0, 0.5, 0.6344]], "relaxed_in": "r²SCAN", "starting_structure": "a calculated one from the Alexandria database"}, "ground_state": {"method": "r²SCAN", "program": "our DFT code", "energy_above_hull_meV_per_atom": 41, "magnetic_order": "none"}, "run_times": {"this_property": ["Our DFT code, r²SCAN single point with Bader charges (10 atoms, 486 k-points): 42 s on 4 vCPUs (AMD EPYC)."]}}